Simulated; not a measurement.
{"material": "ZrS₂ on MoTe₂", "family": "stacked monolayers of transition-metal dichalcogenides", "design": {"first": "MoTe2", "second": "ZrS2"}, "what": "The band offsets of one monolayer on another. The barrier for an electron is the second sheet's conduction edge less the first's, and for a hole the first's valence edge less the second's. Where a sheet's two faces are of different elements, the one named last faces the other sheet. A polar sheet's free structure may be given either way up. No sheet's stability was tested. Structures are Cartesian, in Å.", "method": "Each free sheet is relaxed in r²SCAN+rVV10 within its structure type, after a rough relaxation in PBEsol. Its band edges against the vacuum are HSE06's, with r²SCAN's shift by spin–orbit coupling. A slightly strained common cell, relaxed in r²SCAN+rVV10, adds the dipole that joining makes. It stands for a twisted or incommensurate stack, on which the spacing and binding depend. The sheets' mixing of states and screening of each other are left out, as are excitons, and an alloy is one ordered cell. All is in VASP, without spin polarisation.", "check_against_measurements": {"summary": "Five measured barriers for electrons, all between dichalcogenides of Mo, W or Pt, were missed by 0.07 eV on average, and the difference between two that share a sheet by 0.13 eV, against 0.29 for predicting no change. Three are differences of excitons' energies that neglect their binding, so are probably too small (Baranowski 2017, Catanzaro 2023, Zhao 2024), one is converted from a valence offset (Li 2021, with Goryca 2019's gaps), and the only one from tunnelling spectra was missed by 0.26 eV (Zhang 2025). No polar sheet, no sheet of Zr, Hf or Pd, and no gap or binding energy was checked.", "properties": {"barrier for electrons": {"bar": "missed, with only five measured junctions and four independent changes, where it asks for six of each (their error in a change was 0.13 eV, against 0.29 for predicting none)", "least_change_taken_as_resolved": "0.3 eV"}}, "failed": {"barrier for holes": "an error in a change of 1.12 eV, against a bar of 0.35 and 1.07 for predicting no change, mostly through three doubtful measurements among nine"}}, "caution": "Some of these results are doubtful; see the notes after them.", "first": {"name": "MoTe2", "formula": "MoTe2", "structure_type": "trigonal prisms, like MoS₂", "edges_against_the_facing_vacuum_eV": {"r2SCAN": {"valence": -5.036, "conduction": -3.867}, "HSE06": {"valence": -5.216, "conduction": -3.713}, "HSE06_with_spin_orbit_shift": {"valence": -5.084, "conduction": -3.716}}, "edges_in_this_cell's_zone": ["K", "K"], "gap_eV": 1.367, "least_direct_gap_eV": 1.367, "vacuum_rise_from_far_to_facing_side_eV": 0.0, "before_relaxing": {"symbols": ["Te", "Mo", "Te"], "cell": [[3.5894, 0.0, 0.0], [-1.7947, 3.108512, 0.0], [0.0, 0.0, 17.58497]], "positions": [[0.0, 2.072341, 7.0], [0.0, 0.0, 8.792485], [0.0, 2.072341, 10.58497]]}, "relaxed": {"symbols": ["Te", "Mo", "Te"], "cell": [[3.542262, 0.0, 0.0], [-1.771131, 3.067689, 0.0], [0.0, 0.0, 17.591053]], "positions": [[-0.0, 2.045126, 7.0], [-0.0, 0.0, 8.795526], [-0.0, 2.045126, 10.591053]]}}, "second": {"name": "ZrS2", "formula": "ZrS2", "structure_type": "octahedra, like CdI₂", "edges_against_the_facing_vacuum_eV": {"r2SCAN": {"valence": -6.782, "conduction": -5.244}, "HSE06": {"valence": -7.099, "conduction": -5.074}, "HSE06_with_spin_orbit_shift": {"valence": -7.056, "conduction": -5.076}}, "edges_in_this_cell's_zone": ["Γ", "M"], "gap_eV": 1.981, "least_direct_gap_eV": 2.562, "vacuum_rise_from_far_to_facing_side_eV": -0.0, "before_relaxing": {"symbols": ["S", "Zr", "S"], "cell": [[3.6751, 0.0, 0.0], [-1.83755, 3.18273, 0.0], [0.0, 0.0, 16.900193]], "positions": [[-0.0, 2.12182, 7.0], [0.0, 0.0, 8.450097], [1.83755, 1.06091, 9.900193]]}, "relaxed": {"symbols": ["S", "Zr", "S"], "cell": [[3.678316, 0.0, 0.0], [-1.839158, 3.185515, 0.0], [0.0, 0.0, 16.88292]], "positions": [[-0.0, 2.123677, 7.0], [-0.0, 0.0, 8.44146], [1.839158, 1.061838, 9.88292]]}}, "alignment": "type II, with electrons in ZrS₂ and holes in MoTe₂, 0.25 eV apart", "barriers_from_first_into_second_eV": {"electron": -1.117, "hole": 1.73}, "stack": {"principal_strains": [[-0.0012, -0.0012], [0.0012, 0.0012]], "spacing_A": 3.572, "rigid_binding_meV_per_A2": 15.79, "rise_of_second_sheet_by_the_dipole_eV": 0.242, "before_relaxing": {"symbols": ["Te", "Mo", "Te", "Te", "Mo", "Te", "Te", "Mo", "Te", "Te", "Mo", "Te", "Te", "Mo", "Te", "Te", "Mo", "Te", "Te", "Mo", "Te", "Te", "Mo", "Te", "Te", "Mo", "Te", "Te", "Mo", "Te", "Te", "Mo", "Te", "Te", "Mo", "Te", "Te", "Mo", "Te", "S", "Zr", "S", "S", "Zr", "S", "S", "Zr", "S", "S", "Zr", "S", "S", "Zr", "S", "S", "Zr", "S", "S", "Zr", "S", "S", "Zr", "S", "S", "Zr", "S", "S", "Zr", "S", "S", "Zr", "S", "S", "Zr", "S"], "cell": [[12.756943, 0.0, 0.0], [-6.378472, 11.047836, 0.0], [0.0, 0.0, 23.965973]], "positions": [[-1.471955, 8.781613, 7.0], [-2.94391, 10.198003, 8.795526], [-1.471955, 8.781613, 10.591053], [1.962606, 7.93178, 7.0], [0.490651, 9.348169, 8.795526], [1.962606, 7.93178, 10.591053], [5.397168, 7.081946, 7.0], [3.925213, 8.498336, 8.795526], [5.397168, 7.081946, 10.591053], [8.831729, 6.232113, 7.0], [7.359774, 7.648502, 8.795526], [8.831729, 6.232113, 10.591053], [-0.490652, 5.382279, 7.0], [-1.962607, 6.798668, 8.795526], [-0.490652, 5.382279, 10.591053], [2.94391, 4.532446, 7.0], [1.471955, 5.948835, 8.795526], [2.94391, 4.532446, 10.591053], [6.378471, 3.682612, 7.0], [4.906516, 5.099001, 8.795526], [6.378471, 3.682612, 10.591053], [9.813033, 2.832779, 7.0], [8.341078, 4.249168, 8.795526], [9.813033, 2.832779, 10.591053], [0.490652, 1.982945, 7.0], [-0.981303, 3.399334, 8.795526], [0.490652, 1.982945, 10.591053], [3.925213, 1.133111, 7.0], [2.453258, 2.549501, 8.795526], [3.925213, 1.133111, 10.591053], [7.359775, 0.283278, 7.0], [5.88782, 1.699667, 8.795526], [7.359775, 0.283278, 10.591053], [4.415864, 10.481281, 7.0], [9.322381, 0.849834, 8.795526], [4.415864, 10.481281, 10.591053], [-4.906517, 9.631447, 7.0], [0.0, 0.0, 8.795526], [-4.906517, 9.631447, 10.591053], [8.814628, 0.17, 16.965973], [9.877707, 2.011306, 15.524513], [7.75155, 2.011306, 14.083053], [5.625392, 5.693918, 16.965973], [6.688471, 7.535224, 15.524513], [4.562314, 7.535224, 14.083053], [5.625393, 2.011306, 16.965973], [6.688471, 3.852612, 15.524513], [4.562314, 3.852612, 14.083053], [-0.753079, 9.37653, 16.965973], [6.688471, 0.17, 15.524513], [4.562314, 0.17, 14.083053], [2.436157, 7.535224, 16.965973], [3.499235, 9.37653, 15.524513], [1.373078, 9.376531, 14.083053], [2.436157, 3.852612, 16.965973], [3.499235, 5.693918, 15.524513], [1.373079, 5.693918, 14.083053], [2.436157, 0.17, 16.965973], [3.499236, 2.011306, 15.524513], [1.373079, 2.011306, 14.083053], [-0.753079, 5.693918, 16.965973], [0.31, 7.535224, 15.524513], [-1.816157, 7.535224, 14.083053], [-0.753079, 2.011306, 16.965973], [0.31, 3.852612, 15.524513], [-1.816157, 3.852612, 14.083053], [5.625392, 9.37653, 16.965973], [0.31, 0.17, 15.524513], [10.940786, 0.17, 14.083053], [-3.942315, 7.535224, 16.965973], [-2.879236, 9.37653, 15.524513], [-5.005393, 9.376531, 14.083053], [8.814628, 3.852612, 16.965973], [-2.879236, 5.693918, 15.524513], [7.75155, 5.693918, 14.083053]]}, "relaxed": {"symbols": ["Te", "Mo", "Te", "Te", "Mo", "Te", "Te", "Mo", "Te", "Te", "Mo", "Te", "Te", "Mo", "Te", "Te", "Mo", "Te", "Te", "Mo", "Te", "Te", "Mo", "Te", "Te", "Mo", "Te", "Te", "Mo", "Te", "Te", "Mo", "Te", "Te", "Mo", "Te", "Te", "Mo", "Te", "S", "Zr", "S", "S", "Zr", "S", "S", "Zr", "S", "S", "Zr", "S", "S", "Zr", "S", "S", "Zr", "S", "S", "Zr", "S", "S", "Zr", "S", "S", "Zr", "S", "S", "Zr", "S", "S", "Zr", "S", "S", "Zr", "S"], "cell": [[12.756943, 0.0, 0.0], [-6.378472, 11.047836, 0.0], [0.0, 0.0, 24.051718]], "positions": [[-1.471868, 8.781746, 7.000218], [-2.942805, 10.199322, 8.796916], [-1.470347, 8.783537, 10.596718], [1.962543, 7.931646, 7.000282], [0.491826, 9.348421, 8.797866], [1.963166, 7.929445, 10.598782], [5.397416, 7.081799, 7.000216], [3.925512, 8.496442, 8.797056], [5.399372, 7.079864, 10.593193], [8.831733, 6.232021, 7.000157], [7.360669, 7.648211, 8.796711], [8.834651, 6.233535, 10.595422], [-0.490794, 5.382353, 7.000314], [-1.961872, 6.799813, 8.797597], [-0.490994, 5.383227, 10.599894], [2.94394, 4.532458, 7.000226], [1.471654, 5.94827, 8.797859], [2.9423, 4.532566, 10.598758], [6.378446, 3.682594, 7.000315], [4.906512, 5.097425, 8.797865], [6.37903, 3.682847, 10.598295], [9.812744, 2.832592, 7.000289], [8.340679, 4.249415, 8.798086], [9.811845, 2.831998, 10.597295], [0.490438, 1.982927, 7.000115], [-0.983209, 3.400192, 8.797585], [0.487224, 1.983759, 10.592886], [3.925053, 1.133448, 7.000242], [2.452075, 2.549845, 8.797377], [3.923638, 1.135894, 10.594704], [7.359636, 0.283389, 7.000166], [5.888235, 1.699966, 8.798188], [7.359381, 0.282207, 10.598009], [4.41579, 10.481224, 7.000072], [9.32171, 0.849704, 8.797675], [4.414881, 10.478184, 10.591294], [-4.906606, 9.631552, 7.0], [-0.000937, 0.000114, 8.796377], [-4.905723, 9.632695, 10.587728], [8.813417, 0.169829, 17.049468], [9.879085, 2.010692, 15.611717], [7.751983, 2.012053, 14.164778], [5.624853, 5.693414, 17.04953], [6.68963, 7.535987, 15.611188], [4.559295, 7.537567, 14.169453], [5.626236, 2.011528, 17.050874], [6.688713, 3.853077, 15.611717], [4.561488, 3.852778, 14.165083], [-0.753564, 9.376123, 17.051496], [6.688437, 0.169267, 15.610499], [4.563957, 0.16749, 14.169172], [2.435443, 7.534986, 17.051186], [3.500572, 9.375959, 15.610571], [1.371321, 9.377244, 14.16498], [2.436021, 3.853965, 17.05148], [3.499185, 5.694071, 15.609996], [1.373849, 5.694609, 14.164306], [2.436697, 0.170124, 17.049762], [3.499065, 2.010718, 15.611751], [1.37663, 2.01163, 14.170093], [-0.75276, 5.693398, 17.049624], [0.310935, 7.535227, 15.611108], [-1.816758, 7.53258, 14.165965], [-0.75216, 2.012163, 17.051308], [0.31013, 3.852216, 15.610536], [-1.815226, 3.853377, 14.165275], [5.624028, 9.376741, 17.051718], [0.309908, 0.169307, 15.609541], [10.941743, 0.172856, 14.172827], [-3.941076, 7.533769, 17.051398], [-2.879637, 9.376894, 15.610566], [-5.006604, 9.375276, 14.175362], [8.814376, 3.85249, 17.051252], [-2.879012, 5.694635, 15.61013], [7.749339, 5.69313, 14.168908]]}}, "notes_on_the_results": {"warnings": ["Whatever its alignment is said to be, the junction has next to no gap, by HSE06's or r²SCAN's edges or at the k-points of the strained stack. Electrons can then cross between the sheets, which the stack's coarse k-mesh counts badly, so the dipole, the barriers and the type of alignment are unreliable."]}, "run_times": ["r²SCAN+rVV10 relaxation of a free sheet in VASP, on 9×9 k-points, 2 runs (3 atoms): 271 to 298 s each on 16 vCPUs (Intel Xeon).", "r²SCAN and HSE06 bands of a free sheet in VASP, on 18×18 k-points (3 atoms): 262 s on 16 vCPUs (Intel Xeon).", "r²SCAN bands of a free sheet with spin–orbit coupling in VASP, on 36×36 k-points (3 atoms): 440 s on 16 vCPUs (Intel Xeon).", "r²SCAN and HSE06 bands of a free sheet in VASP, on 12×12 k-points (3 atoms): 104 s on 16 vCPUs (Intel Xeon).", "r²SCAN bands of a free sheet with spin–orbit coupling in VASP, on 24×24 k-points (3 atoms): 201 s on 16 vCPUs (AMD EPYC).", "r²SCAN+rVV10 search for the stack's spacing in VASP, on 2×2 k-points (75 atoms): 3,244 s on 60 vCPUs (Intel Xeon).", "r²SCAN+rVV10 relaxation of the stack in VASP, on 2×2 k-points (75 atoms): 1,508 s on 60 vCPUs (Intel Xeon).", "r²SCAN+rVV10 energy and dipole of the stack in VASP, on 2×2 k-points (75 atoms): 841 s on 60 vCPUs (Intel Xeon).", "r²SCAN+rVV10 energy and dipole of the stack's lower sheet in VASP, on 2×2 k-points (39 atoms): 553 s on 60 vCPUs (AMD EPYC).", "r²SCAN+rVV10 energy and dipole of the stack's upper sheet in VASP, on 2×2 k-points (36 atoms): 432 s on 60 vCPUs (AMD EPYC)."]}